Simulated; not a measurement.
{"formula": "CeO2", "space_group": "Fm-3m", "property": "a dopant's or impurity's charge states, levels and formation energy", "of": {"defect": "interstitial Si"}, "series": ["Guests between the atoms in CeO2 (Fm-3m)", "Si between the atoms in different crystals"], "results": {"r²SCAN": {"method": {"name": "r²SCAN supercell at one k-point, searched from several starting structures in PBEsol, corrected for its size, and set against HSE06's band edges, with the energies of the states that are stable or nearly so from a larger supercell of 117 atoms", "program": "VASP 6.6.1 for the supercells and the alignment of the band edges, and our DFT code for the host's permittivities, gap in HSE06 and competing phases, with our own scripts for the search, the relaxations and the size correction", "known_error": "As it's run here, against 10 measured levels of interstitials (all in Si or Ge), this method was 0.08 eV off on average, or 7% of the gap (18% at worst), where guessing mid-gap is 27% off. Any that it didn't find in the gap (2) count as at its edge. That passed our mark. The tests of the method as it's run here weren't blind: the calculation, and our rules for which values count, were refined after results on those cases had been seen, though nothing was fitted to them. Formation energies were checked only for 8 interstitial 3d metals in Si, and were 0.43 eV (16%) from measured ones on average, and mostly too low.", "formation_energies": "They are VASP's, all lowered by 0.23 eV, which is our DFT code's difference from it on single points at a charge of +4, each with its own elements. That is because VASP's PAW files here are lighter."}, "values": {"host_band_gap_in_HSE06_eV": 3.63, "stable_charges": [4, 3, 2], "further_charges_may_be_stable": true, "transition_levels": [{"charges": "+4/+3", "rests_on": "the carrier's orbital in the distorted cell without it, which avoids self-interaction", "above_valence_band_eV": 2.9, "below_conduction_band_eV": 0.73, "kind": "electron localised at the defect"}, {"charges": "+3/+2", "above_valence_band_eV": null, "below_conduction_band_eV": null}], "formation_energy_with_fermi_level_at_valence_band_top_eV": {"+4": -6.97, "+3": -4.07, "+2": null}, "formation_energy_with_fermi_level_in_mid_gap_eV": 0.29, "growth_for_these_energies": {"favours_the_defect": "most", "chemical_potentials_from_elements_at_0_K_eV": {"Si": -2.89}, "in_equilibrium_with": ["solid Ce₂SiO₅ (structure by analogy)", "solid Ce₁₁O₂₀ from the Materials Project"]}, "unpaired_electrons": {"+4": 0, "+3": 1}, "capture_of_a_carrier": {"charge_before": 3, "captures": "hole", "zero_phonon_line_eV": 2.9, "relaxation_energy_eV": 0.55, "mean_phonon_energy_meV": 65, "huang_rhys_factor": 8.5, "classical_barrier_to_nonradiative_capture_eV": 2.51, "emission_peak_if_radiative_eV": 2.35, "emission_width_at_300_K_eV": 0.48}}, "bader_charges": {"method": "Bader's partition of r²SCAN's density in our DFT code, on VASP's structures and spins, in units of e. They are usually much smaller than formal charges.", "by_the_cell's_charge": {"+4": {"guest": 3.29, "nearest_neighbours": [{"element": "O", "count": 4, "mean_charge": -1.47, "in_the_perfect_crystal": -1.2}]}}}, "second_code": {"method": "Our DFT code repeated the stable states in r²SCAN as single points on VASP's structures and spins, with its own PAW files and its own energies of the elements. It then searched each for a lower electronic state, with the spin free and the atoms held. The structures, the band edges, any change in a larger supercell and any hydrogen-like estimate are taken from the first calculation, so those aren't checked. For a localised carrier only the closed shell at its structure was repeated, since its energy is taken from that.", "levels_above_valence_band": {"(+4/+3)": {"VASP_eV": 2.9, "dft_eV": 2.94, "difference_as_percent_of_the_gap": 0.9}}, "formation_energy_from_the_elements_in_mid_gap": {"dft_eV": -2.61, "difference_as_percent": -9.8}, "search_by_charge": {"+4": "It found no state more than 0.05 eV lower."}}}, "HSE06": {"method": {"name": "HSE06 supercell at one k-point, with the atoms relaxed from where r²SCAN left them after a search in PBEsol, and also from where the other hybrid did, and corrected for its size, with r²SCAN's changes of energy in a larger supercell of 117 atoms", "program": "Our DFT code, after the semilocal runs in VASP 6.6.1, with our own scripts for the search, the relaxations and the size correction", "known_error": "As it's run here, against 9 measured levels of interstitials (all in Si or Ge), this method was 0.13 eV off on average, or 12% of the gap (28% at worst), where guessing mid-gap is 26% off. Any that it didn't find in the gap (2) count as at its edge. That missed our pass mark, since it lacked over a fifth of the levels. It gave no value for 1 more. The tests of the method as it's run here weren't blind: the calculation, and our rules for which values count, were refined after results on those cases had been seen, though nothing was fitted to them."}, "values": {"host_band_gap_eV": 3.63, "stable_charges": null, "transition_levels": [{"charges": "+4/+3", "above_valence_band_eV": 2.9, "below_conduction_band_eV": 0.73}, {"charges": "+3/+1", "above_valence_band_eV": null, "below_conduction_band_eV": null}, {"charges": "+1/0", "above_valence_band_eV": null, "below_conduction_band_eV": null}], "capture_of_a_carrier": {"charge_before": 3, "captures": "hole", "zero_phonon_line_eV": 2.9, "relaxation_energy_eV": 0.97, "mean_phonon_energy_meV": 65, "huang_rhys_factor": 14.9, "classical_barrier_to_nonradiative_capture_eV": 0.96, "emission_peak_if_radiative_eV": 1.93, "emission_width_at_300_K_eV": 0.64}}}, "DD-RSH-CAM": {"method": {"name": "DD-RSH-CAM supercell at one k-point, with the atoms relaxed from where r²SCAN left them after a search in PBEsol, and corrected for its size, with r²SCAN's changes of energy in a larger supercell of 117 atoms", "program": "Our DFT code, after the semilocal runs in VASP 6.6.1, with our own scripts for the search, the relaxations and the size correction", "known_error": "As it's run here, against 9 measured levels of interstitials (all in Si or Ge), this method was 0.23 eV off on average, or 20% of the gap (54% at worst), and mostly too high, where guessing mid-gap is 26% off. Any that it didn't find in the gap (2) count as at its edge. That missed our pass mark, since it lacked over a fifth of the levels. It gave no value for 1 more. The tests of the method as it's run here weren't blind: the calculation, and our rules for which values count, were refined after results on those cases had been seen, though nothing was fitted to them."}, "values": {"host_band_gap_eV": 5.13, "stable_charges": null, "transition_levels": [{"charges": "+4/+3", "above_valence_band_eV": 3.3, "below_conduction_band_eV": 1.84}, {"charges": "+3/+2", "above_valence_band_eV": 3.88, "below_conduction_band_eV": 1.25}, {"charges": "+2/+1", "above_valence_band_eV": null, "below_conduction_band_eV": null}, {"charges": "+1/0", "above_valence_band_eV": null, "below_conduction_band_eV": null}], "capture_of_a_carrier": {"charge_before": 3, "captures": "hole", "zero_phonon_line_eV": 3.3, "relaxation_energy_eV": 1.12, "mean_phonon_energy_meV": 67, "huang_rhys_factor": 16.6, "classical_barrier_to_nonradiative_capture_eV": 1.06, "emission_peak_if_radiative_eV": 2.18, "emission_width_at_300_K_eV": 0.7}}}}, "formation_energy_from_the_elements_in_mid_gap": {"about": "The guest comes from its element at 0 K, and any atom that it replaces returns to its own, so no compound limits their chemical potentials. The Fermi level is in the middle of HSE06's gap, and each method has its own lowest charge there. The elements have r²SCAN's structures and magnetic orders in each method, but for weak moments and moves worth under 0.05 eV, and any change that r²SCAN found in a larger supercell is added in each. Unless it's noted otherwise, the r²SCAN and rev-vdW-DF2 values are VASP's, shifted by our DFT code's difference from it on single points in r²SCAN. The HSE06 value comes from the same code and supercells as its levels, with no dispersion forces. The rev-vdW-DF2 value comes from single points in VASP on r²SCAN's structures and spins, at each charge within 0.5 eV of the lowest in r²SCAN. HSE06's and rev-vdW-DF2's formation energies haven't been checked against measurements. The shift of VASP's values is 0.23 eV downwards.", "r²SCAN": {"program": "VASP, shifted towards our DFT code", "charge": 4, "energy_eV": -2.61}, "HSE06": {"program": "our DFT code", "charge": 4, "energy_eV": -4.1, "by_charge_with_fermi_level_at_valence_band_top_eV": {"+4": -11.35, "+3": -8.46}}, "rev-vdW-DF2": {"program": "VASP, shifted towards our DFT code", "charge": 4, "energy_eV": -1.59}, "agreement": {"on_the_sign": "they agree", "spread_eV": 2.51, "spread_as_percent_of_the_mean_size": 91}}, "explaining_quantities": {"about": "These are for the first supercell, and the charges that came out stable, except those whose energy is only an estimate. Each functional relaxes from the last one's structure, and stops once it's predicted to gain under 8 meV more (16 in r²SCAN, after its first step), so distances may be a few hundredths of an Å off its own minimum, or still the last one's. One k-point can split bonds that should be equal, by as much as 6% for a soft centre in a narrow gap, and so a splitting of that size doesn't show a real distortion. A guest's move off its site may be false too. Orbitals are Kohn–Sham ones at the supercell's one k-point, which misses the band edges, and count from that functional's own valence-band top with no correction for the cell's charge, so they aren't transition levels. The nearest atoms needn't all be bonded.", "host_band_edges_on_r²SCAN's_structure_with_the_mean_potentials_aligned": {"r²SCAN": {"valence_band_top_eV": 0.0, "conduction_band_bottom_eV": 2.16}, "HSE06": {"valence_band_top_eV": -0.56, "conduction_band_bottom_eV": 3.07}}, "host_static_permittivity_in_r²SCAN_principal_values": [28.2, 28.2, 28.2], "r²SCAN": {"moments_and_shares": "within VASP's atomic spheres", "by_charge": {"+4": {"nearest_atoms_Å": {"O": [1.65, 1.65, 1.65, 1.65]}, "largest_move_of_a_host_atom_Å": 0.7, "the_cell's_moment_μB": 0, "highest_filled_orbital": {"eV": 0.01, "percent_on_the_guest": 0}, "lowest_empty_orbital": {"eV": 2.21, "percent_on_the_guest": 0}}, "+3": {"nearest_atoms_Å": {"O": [1.65, 1.65, 1.65, 1.66]}, "largest_move_of_a_host_atom_Å": 0.71, "percent_of_the_trapped_carrier_on_the_guest": 0}}}, "HSE06": {"moments_and_shares": "Hirshfeld's and Voronoi's, in our DFT code", "by_charge": {"+4": {"is_settled": false, "nearest_atoms_Å": {"O": [1.64, 1.64, 1.64, 1.64]}, "largest_move_of_a_host_atom_Å": 0.71, "the_cell's_moment_μB": 0, "highest_filled_orbital": {"eV": -0.02, "percent_on_the_guest": 0}, "lowest_empty_orbital": {"eV": 3.79, "percent_on_the_guest": 0}}, "+3": {"is_settled": false, "nearest_atoms_Å": {"O": [1.64, 1.64, 1.64, 1.64]}, "largest_move_of_a_host_atom_Å": 0.73, "the_cell's_moment_μB": 1, "moment_on_the_guest_μB": 0.0, "highest_filled_orbital": {"eV": 3.01, "percent_on_the_guest": 0}, "lowest_empty_orbital": {"eV": 3.8, "percent_on_the_guest": 0}}}}, "DD-RSH-CAM": {"moments_and_shares": "Hirshfeld's and Voronoi's, in our DFT code", "by_charge": {"+4": {"is_settled": false, "nearest_atoms_Å": {"O": [1.63, 1.63, 1.63, 1.63]}, "largest_move_of_a_host_atom_Å": 0.73, "the_cell's_moment_μB": 0, "highest_filled_orbital": {"eV": -0.03, "percent_on_the_guest": 0}, "lowest_empty_orbital": {"eV": 5.25, "percent_on_the_guest": 0}}, "+3": {"is_settled": false, "nearest_atoms_Å": {"O": [1.63, 1.63, 1.63, 1.63]}, "largest_move_of_a_host_atom_Å": 0.74, "the_cell's_moment_μB": 1, "moment_on_the_guest_μB": 0.0, "highest_filled_orbital": {"eV": 2.15, "percent_on_the_guest": 0}, "lowest_empty_orbital": {"eV": 5.27, "percent_on_the_guest": 0}}, "+2": {"is_settled": false, "nearest_atoms_Å": {"O": [1.6, 1.6, 1.61, 1.61]}, "largest_move_of_a_host_atom_Å": 0.73, "the_cell's_moment_μB": 0, "highest_filled_orbital": {"eV": 1.94, "percent_on_the_guest": 0}, "lowest_empty_orbital": {"eV": 5.22, "percent_on_the_guest": 0}}}}}, "structure": {"host": {"relaxed_in": "r²SCAN", "relaxed_by": "our DFT code", "cell": {"a": 5.438}, "sites": [["Ce", "4a", 0, 0, 0], ["O", "8c", 0.25, 0.25, 0.25]], "starting_structure": "a measured one from the Crystallography Open Database"}, "defect_in_r²SCAN": {"supercell_vectors_Å": [[-2.719, 5.438, 8.156], [8.156, 5.438, 2.719], [-8.156, 5.438, -2.719]], "the_16_nearest_atoms_from_the_guest_by_charge_Å": {"+4": [["O", 0.97, -0.95, -0.94], ["O", -0.94, 0.95, -0.97], ["O", -0.97, -0.95, 0.94], ["O", 0.94, 0.95, 0.97], ["O", 1.51, 1.52, -1.43], ["O", -1.43, -1.52, -1.51], ["O", 1.43, -1.52, 1.51], ["O", -1.51, 1.52, 1.43], ["Ce", 0.0, -0.05, -2.93], ["Ce", 2.93, 0.05, 0.01], ["Ce", -0.01, -0.05, 2.93], ["Ce", -2.93, 0.05, 0.0], ["Ce", 0.0, -2.96, 0.0], ["Ce", 0.0, 2.96, 0.0], ["O", 1.39, -3.92, -1.38], ["O", -1.39, -3.92, 1.39]], "+3": [["O", -0.94, 0.93, -0.98], ["O", 0.95, 0.93, 0.98], ["O", 0.98, -0.96, -0.93], ["O", -0.98, -0.96, 0.93], ["O", -1.55, 1.46, 1.47], ["O", -1.4, -1.54, -1.53], ["O", 1.39, -1.54, 1.53], ["O", 1.55, 1.46, -1.47], ["Ce", 0.01, -0.05, -2.93], ["Ce", -2.93, 0.06, 0.0], ["Ce", -0.02, -0.05, 2.93], ["Ce", 2.93, 0.06, -0.01], ["Ce", 0.0, -2.96, 0.0], ["Ce", 0.0, 2.97, 0.0], ["O", 1.39, -3.92, -1.38], ["O", -1.39, -3.92, 1.38]]}}}, "notes": {"on all the methods": ["Charges from +4 to 0 were calculated, in a supercell of 60 atoms whose images lie 10.2 Å apart. There, at one mean-value k-point, away from Γ, VASP relaxed 32 defect structures with PBEsol, and then, with r²SCAN, the best at each charge that the defect held. A relaxation stops, often at its first step in the second functional, once it is predicted to gain under 4 meV more in the first or 8 meV in the second (16 after its first step), and that gain is counted. One that runs out of steps may have up to 50 meV left. The size correction (after Kumagai and Oba) uses a static permittivity of 28. Of the structures in PBEsol, 12 began from random places, at a charge of +4. Where PBEsol left other forms near the best there, the lowest few were relaxed in r²SCAN too. Last, three in PBEsol began from the best structure of a nearby charge. That stage found no clearly lower state that is counted.", "Much of the conduction-band bottom lies on Ce, whose 4f levels r²SCAN misplaces, so the defect's levels are less sure than usual.", "Only its likeliest places and some random ones were calculated, so a lower one may have been missed.", "A guest that takes a host atom's site, and leaves that atom between the others, can count as this defect too, but the search often misses such forms. The values aren't compared with those of the two as separate defects, which may cost less.", "Only the nearest neighbours are listed, so longer bonds may be left out.", "Every value leaves out spin–orbit coupling, which in r²SCAN narrows the host's gap by 0.07 eV (3%).", "The host was relaxed with its symmetry kept. On a coarser k-mesh that both codes took, VASP's gap with the supercell's PAW files differs from our DFT code's in HSE06 by −0.149 eV (−4.1%), and in DD-RSH-CAM by −0.248 eV (−4.8%). The conduction-band bottom is set by our DFT code's gap, so depths below it from VASP's cells would change by as much against VASP's own.", "DD-RSH-CAM's share of exact exchange comes from the electronic permittivity in r²SCAN, and wasn't made self-consistent. Fitted to the screening in the random-phase approximation on r²SCAN's bands, its inverse range is 1.46 Å⁻¹.", "The search can still miss a lower structure. In 91 settled defects of a random sample, twelve further random starting structures at each charge that they held lowered the least energy at some Fermi level by over 0.1 eV in 11, in r²SCAN's first supercell. The median of those falls was 0.4 eV (17% of the gap), and the largest 1.9 eV. Counting unstable charges too, 27 of 424 states fell by over 0.1 eV. This record's values include no such further random structures.", "To scale any error here, 0.1 eV is 2.8% of this crystal's gap in HSE06. The tests and other runs of ours that the methods' notes cite mostly used earlier builds of the programs."], "on r²SCAN": ["Aligned by the mean electrostatic potential, HSE06's valence-band top lies 0.56 eV below r²SCAN's, and its conduction-band bottom 0.91 eV above r²SCAN's, whose gap is 2.16 eV with the supercell's settings. Unless it is said below, a deep level stays put while those edges move, so its depth changes by that edge's shift.", "With r²SCAN, VASP also relaxed the states that are stable or nearly so in a larger supercell, of 117 atoms whose images lie 12.8 Å apart, and corrected them likewise. That changed their energies by −0.03 eV at +4 and −0.15 eV at +3 with the electron trapped. The results include those changes, while the structures are the first cell's. Any other charge takes the change of the nearest one that was repeated without a trapped carrier. Counting from the valence-band top, the first cell alone gave (+4/+3) at 3.02 eV; (+3/+2) not settled; (+2/+1) not settled; (+1/0) not settled. A still larger cell might move (+4/+3) by up to as much again, either way.", "At the level (+4/+3) the electron is localised on a single Ce (one with 8 O neighbours). Its energy is taken from the orbital that it fills, in the distorted cell with that orbital empty, since r²SCAN would spread it out, and moves with the conduction-band bottom from r²SCAN to HSE06. The level (+3/+2) isn't given: a further electron may well be held like the one before it, but this method can't show how deeply. It isn't known whether the defect can turn negative.", "At a charge of +4, it has 4 O at 1.65 Å, and 4 O atoms have moved 0.7 Å towards it. At a charge of +3 the defect has the localised electron. 93% of its orbital is on one Ce. The Ce's 8 bonds to O, of 2.18 to 2.53 Å, lengthen by between 0.02 and 0.08 Å.", "From its element at 0 K, whatever else that would form, it costs 2.89 eV less.", "At a charge of +3 the defect can capture a hole from the valence-band top, which frees 2.90 eV. The atoms then move, by 1.1 amu^½ Å in mass-weighted distance, and give 0.55 eV to phonons, so the emission peaks at 2.35 eV. That relaxation includes its change of −0.01 eV from the first supercell to the larger one in r²SCAN, since that cell changed the two charges' energies unequally. Of the first supercell's 0.56 eV, 0.27 eV is the correction for the cell's size, mostly for the ions' polarisation beyond it. The motion and its forces are only those within the cell. By the forces that set off that motion, the phonons' mean energy is 65 meV, and so the Huang–Rhys factor is 8.5. That makes the band 0.44 eV wide at half its height in the cold, and 0.48 eV at 300 K. The two states' parabolas cross 2.5 eV up, which is the classical barrier to capture without light. Any error in HSE06's gap passes into these energies. Stiff modes rule the phonons' mean energy, so the Huang–Rhys factor is a lower bound. In our tests of an earlier version of this method in GaN, emission peaks were 0.15 to 0.9 eV too low, or 4 to 26% of its gap.", "These further numbers aren't settled. A state at a charge of +2 isn't counted, since this method can't put a further, loosely held electron on the same footing as the trapped first one. If it is counted, then by r²SCAN's own states, at +4, +3 and +2, without the trapped one, (+3/+2) lies 0.14 eV inside the conduction band. A carrier in a wide orbital is counted from its band edge there, and moves with it from r²SCAN to HSE06. The energy of so spread an electron depends on the cell. At its one k-point, the perfect crystal's lowest empty level lies 0.05 eV above the conduction-band bottom.", "By this method an electron also traps itself in the perfect crystal, by 0.25 eV, so no more than the rest of its depth binds it to the defect. Whether a charge more negative than +2 is stable isn't known, since that turns on an energy that this method can't give.", "These numbers aren't settled, and are only for information. With the Fermi level at the valence-band top, the formation energy came out at −0.69 eV or less at a charge of +2, 2.77 eV or less at +1 and 6.34 eV or less at 0. A bound isn't a run's energy, but that of the next charge with a weakly bound carrier added.", "O₂ is taken as no richer than at 1000 K and 1 bar, and all else is at 0 K. With the Fermi level less than 1.74 eV above the valence-band top its energy is below zero, so it would form until it had pushed the Fermi level back.", "The size correction reaches 1.6 eV in the first supercell, so the energy at a charge of +4 is less sure. HSE06 often makes so wide a gap too narrow, by a few tenths of an eV or, in the widest, by over 2 eV, so levels may lie further from one edge or both than is given, and one just inside the true gap may be missed. The edges' error also passes into the formation energies of charged states, and of those with a shallow or localised carrier.", "The chemical potentials rest on energies at 0 K in r²SCAN, by our DFT code, of the elements, the host and any competing phases, each relaxed within its symmetry and searched for lower magnetic states in small cells. Those phases were picked from lists of known and predicted crystals by earlier calculations and learned potentials' estimates, so one may have been missed. Unmeasured cells that seem to be only the host with a little of the guest weren't counted.", "The potentials depend on a compound of which our lists have no measured structure. If it isn't really so stable, the defect would usually cost less."], "on HSE06": ["Our DFT code then relaxed the perfect cell and five of the defect's structures in HSE06, on the same lattice. The perfect cell's atoms hardly moved. The valence-band top is the perfect cell's highest level, moved by HSE06's step from its k-point to the true top, and the gap of 3.6 eV is HSE06's by our DFT code.", "At each structure's end our DFT code searched for a lower electronic state, with the net spin free. The atoms were held in that search, so it can miss a state that is lower only once they have moved. For the states that count it found none more than 0.03 eV lower.", "At a charge of +2 the defect was also relaxed from the structure and spin that it has in DD-RSH-CAM, which gave the state that counts, whose gain on relaxing is from there.", "With r²SCAN, VASP also relaxed the states that are stable or nearly so in a larger supercell, of 117 atoms whose images lie 12.8 Å apart, and corrected them likewise. That changed their energies by −0.03 eV at +4 and −0.15 eV at +3. HSE06 wasn't run in that cell, and its energies at those charges are given the same changes. A still larger cell might move a level by up to as much again, either way. Any other charge takes the change of the nearest one that was repeated without a trapped carrier. Where its own electron is spread and not trapped, that state takes the change of the one without it.", "As the Fermi level rises through the gap, the defect's charge seems to go from +4 to +3, then +1, then 0. (+4/+3) lies 2.90 eV above the valence-band top and 0.73 eV below the conduction-band bottom. (+3/+1) isn't settled: at a charge of +1, its electron might trap itself in so polar a crystal, and no distortion that would trap it was calculated. (+1/0) isn't settled: at a charge of +1, its electron might trap itself in so polar a crystal, and no distortion that would trap it was calculated. It isn't known whether the defect can turn negative.", "Counting from the valence-band top, the study from r²SCAN's energies, in the same gap, has (+4/+3) at 2.90 eV; (+3/+2) not settled; (+2/+1) not settled; (+1/0) not settled. That study's energy at a charge of +3 isn't plain r²SCAN's, whose self-interaction tends to spread a carrier. The trapped electron's energy is taken from its orbital, as calculated in the same structure without that carrier. Not all of that study's levels are settled.", "At a charge of +2, it has 4 O at 1.62 Å, and 2 O atoms have moved 0.7 Å towards it. At a charge of +3, with one unpaired electron and 92% of the atoms' spin on one Ce, it has 4 O at 1.64 Å, and 4 O atoms have moved 0.7 Å towards it. At a charge of +4, it has 4 O at 1.64 Å, and 4 O atoms have moved 0.7 Å towards it.", "The defect's own relaxation in HSE06 gained 0.11 eV at +4, 0.14 eV at +3 and 0.06 eV at +2. With self-interaction taken out, the study in r²SCAN traps an electron 0.73 eV from the conduction-band bottom, at a charge of +3. Methods can differ by half an eV or more on such a carrier, even on one structure.", "At a charge of +3 the defect can capture a hole from the valence-band top, which frees 2.90 eV. The atoms then move, by 1.5 amu^½ Å in mass-weighted distance, and give 0.97 eV to phonons, so the emission peaks at 1.93 eV. Of that relaxation, 0.32 eV is the correction for the cell's size, mostly for the ions' polarisation beyond it. The motion and its forces are only those within the cell. By the forces that set off that motion, the phonons' mean energy is 65 meV, and so the Huang–Rhys factor is 15. That makes the band 0.59 eV wide at half its height in the cold, and 0.64 eV at 300 K. The two states' parabolas cross 0.96 eV up, which is the classical barrier to capture without light. Any error in HSE06's gap passes into these energies. Stiff modes rule the phonons' mean energy, so the Huang–Rhys factor is a lower bound. This hybrid's light, as it's calculated here, wasn't checked against measurement.", "These further numbers aren't settled. Another state at a charge of +2 isn't counted, since a carrier is held only weakly or loosely, and a distortion that wasn't calculated might trap it. If it is counted, then by HSE06's own states, at +4, +3 and +2, the uncounted state at a charge of +2 misses being stable by 0.02 eV. The energy of so spread an electron depends on the cell. At its one k-point, the perfect crystal's lowest empty level lies 0.07 eV above the conduction-band bottom, and the electron gains up to 0.16 eV by exchange with itself.", "HSE06 often makes so wide a gap too narrow, by a few tenths of an eV or, in the widest, by over 2 eV, so levels may lie further from one edge or both than is given, and one just inside the true gap may be missed."], "on DD-RSH-CAM": ["Our DFT code then relaxed the perfect cell and four of the defect's structures in DD-RSH-CAM, on the same lattice. The perfect cell's atoms hardly moved. The valence-band top is the perfect cell's highest level, moved by DD-RSH-CAM's step from its k-point to the true top, and the gap of 5.1 eV is DD-RSH-CAM's by our DFT code. DD-RSH-CAM's share of exact exchange falls from 100% at short range to 15% at long range, which is the inverse of the crystal's electronic permittivity, and is half way between at 0.3 Å. Where a band edge is made of f levels, DD-RSH-CAM's gap can be far too wide. In our tests of CeO₂ and ThO₂, whose f shells are empty, it is 5.0 and 7.3 eV, where HSE06 gives 3.6 and 6.1.", "At each structure's end our DFT code searched for a lower electronic state, with the net spin free. The atoms were held in that search, so it can miss a state that is lower only once they have moved. At a charge of +2 the state that counts is that search's, with opposed moments and no net spin, and lies 2.64 eV below the state with no net spin from which the search began, which is part of its gain on relaxing.", "With r²SCAN, VASP also relaxed the states that are stable or nearly so in a larger supercell, of 117 atoms whose images lie 12.8 Å apart, and corrected them likewise. That changed their energies by −0.03 eV at +4 and −0.15 eV at +3. DD-RSH-CAM wasn't run in that cell, and its energies at those charges are given the same changes. A still larger cell might move a level by up to as much again, either way. Any other charge takes the change of the nearest one that was repeated without a trapped carrier. Where its own electron is spread and not trapped, that state takes the change of the one without it.", "As the Fermi level rises through the gap, the defect's charge seems to go from +4 to +3, then +2, then +1, then 0. (+4/+3) lies 3.30 eV above the valence-band top and 1.84 eV below the conduction-band bottom. (+3/+2) lies 3.88 eV above the valence-band top and 1.25 eV below the conduction-band bottom. (+2/+1) isn't settled: at a charge of +1, its electron might trap itself in so polar a crystal, and no distortion that would trap it was calculated. (+1/0) isn't settled: at a charge of +1, its electron might trap itself in so polar a crystal, and no distortion that would trap it was calculated. It isn't known whether the defect can turn negative.", "Counting from the valence-band top, the study from r²SCAN's energies, in HSE06's gap of 3.6 eV, has (+4/+3) at 2.90 eV; (+3/+2) not settled; (+2/+1) not settled; (+1/0) not settled. That puts (+4/+3) 0.73 eV below HSE06's conduction-band bottom. That study's energy at a charge of +3 isn't plain r²SCAN's, whose self-interaction tends to spread a carrier. The trapped electron's energy is taken from its orbital, as calculated in the same structure without that carrier. Not all of that study's levels are settled.", "At a charge of +2, it has 4 O at 1.61 Å, and 3 O atoms have moved 0.6 to 0.7 Å towards it. At a charge of +3, with one unpaired electron and 97% of the atoms' spin on one Ce, it has 4 O at 1.63 Å, and 4 O atoms have moved 0.7 Å towards it. At a charge of +4, it has 4 O at 1.63 Å, and 4 O atoms have moved 0.7 Å towards it.", "The defect's own relaxation in DD-RSH-CAM gained 0.27 eV at +4, 0.36 eV at +3 and 3.03 eV at +2. With self-interaction taken out, the study in r²SCAN traps an electron 0.73 eV from the conduction-band bottom, at a charge of +3. Methods can differ by half an eV or more on such a carrier, even on one structure.", "At a charge of +3 the defect can capture a hole from the valence-band top, which frees 3.30 eV. The atoms then move, by 1.8 amu^½ Å in mass-weighted distance, and give 1.12 eV to phonons, so the emission peaks at 2.18 eV. Of that relaxation, 0.30 eV is the correction for the cell's size, mostly for the ions' polarisation beyond it. The motion and its forces are only those within the cell. By the forces that set off that motion, the phonons' mean energy is 67 meV, and so the Huang–Rhys factor is 17. That makes the band 0.65 eV wide at half its height in the cold, and 0.70 eV at 300 K. The two states' parabolas cross 1.1 eV up, which is the classical barrier to capture without light. Any error in DD-RSH-CAM's gap passes into these energies. Stiff modes rule the phonons' mean energy, so the Huang–Rhys factor is a lower bound. This hybrid's light, as it's calculated here, wasn't checked against measurement."]}, "run_times": ["HSE06 single point, with a search for lower states, in our DFT code, 2 runs (60 to 61 atoms): 323 to 368 s each on 8 vCPUs (AMD EPYC, Intel Xeon).", "HSE06 relaxation, with a search for lower states, in our DFT code, 6 runs (60 to 61 atoms): 157 to 12,081 s each on 8 vCPUs (AMD EPYC, Intel Xeon).", "HSE06 band edges of the host in our DFT code (3 atoms): 9 s on 16 vCPUs (AMD EPYC).", "DD-RSH-CAM single point, with a search for lower states, in our DFT code, 2 runs (60 to 61 atoms): 486 to 804 s each on 8 vCPUs (AMD EPYC, Intel Xeon).", "DD-RSH-CAM relaxation, with a search for lower states, in our DFT code, 6 runs (60 to 61 atoms): 226 to 25,390 s each on 8 vCPUs (AMD EPYC, Intel Xeon).", "DD-RSH-CAM band edges of the host in our DFT code (3 atoms): 10 s on 16 vCPUs (AMD EPYC).", "HSE06 single point of a reference in our DFT code (2 atoms): 11 s on 8 vCPUs (AMD EPYC).", "r²SCAN single point, with a search for lower states, in our DFT code, 3 runs (60 to 61 atoms): 41 to 183 s each on 8 vCPUs (AMD EPYC, Intel Xeon).", "r²SCAN single point of a reference in our DFT code (2 atoms): 3 s on 8 vCPUs (AMD EPYC)."]}